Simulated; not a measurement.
{"formula": "CaF2", "space_group": "Pnma", "property": "point defect", "of": {"defect": "interstitial Li"}, "method": {"name": "DD-RSH-CAM supercell at one k-point, with the atoms held where r²SCAN left them after a search in PBEsol, and corrected for its size", "program": "VASP 6.6.1, with our DFT code for the band gap and the permittivities, and pydefect 0.10.1 for the correction", "known_error": "This sort of defect wasn't checked systematically, but donors' levels deeper than 0.1 eV were 0.4 eV from measured ones on average, and anion vacancies' 0.2 eV."}, "notes": ["Charges from +1 to −1 were calculated, in a supercell of 72 atoms whose images lie 9.8 Å apart. There, at one mean-value k-point, away from Γ, VASP relaxed nine defect structures with PBEsol, and then, with r²SCAN, the best at each charge that the defect held. A relaxation stops, often at its first step in the second functional, once it is predicted to gain under 4 meV more in the first or 8 meV in the second, and that gain is counted. One that runs out of steps may have up to 50 meV left. The size correction (after Kumagai and Oba) uses a static permittivity of 10.0 to 11.6 by axis.", "VASP then ran DD-RSH-CAM on four of the defect's structures and on the perfect cell, with the atoms held. Those are the states that were stable in r²SCAN or might become so, and the hybrid hasn't tested any other charge. The valence-band top is the perfect cell's highest level, moved by r²SCAN's step from its k-point to the true top, and the gap of 13.6 eV is DD-RSH-CAM's by our DFT code. DD-RSH-CAM's share of exact exchange falls from 100% at short range to 43% at long range, which is the inverse of the crystal's electronic permittivity, and is half way between at 0.3 Å.", "A charge more negative than 0 would be unusual for this defect, and isn't counted.", "Only its likeliest places were calculated, so a lower one may have been missed. Only the nearest neighbours are listed, so longer bonds may be left out.", "In our tests on seven alkali halides, DD-RSH-CAM's gap was within 0.45 eV of the measured one in five, and 0.8 and 1.3 eV too wide in the two fluorides. So this gap may be too wide, and levels may lie nearer one edge or both than is given.", "The remaining notes are on the crystal's structure and ground state.", "A real form can lie above another if it is made at high pressure or temperature. DFT can also misrank two forms, as r²SCAN puts rutile above anatase, and hcp Co above bcc.", "The gap of a halide in r²SCAN is typically 25 to 35% too narrow, by our tests."], "caution": "Some of these results are doubtful; see the notes after them.", "values": {"host_band_gap_eV": 13.63, "stable_charges": [1, 0], "further_charges_may_be_stable": true, "transition_levels": [{"charges": "+1/0", "above_valence_band_eV": 12.07, "below_conduction_band_eV": 1.56}]}, "structure": {"cell": {"a": 5.927, "b": 3.563, "c": 6.972}, "sites": [["Ca", "4c", 0.2492, 0.25, 0.111], ["F", "4c", 0.3573, 0.25, 0.426], ["F", "4c", 0.479, 0.25, 0.8355]], "relaxed_in": "r²SCAN", "starting_structure": "a calculated one from the Materials Project"}, "ground_state": {"method": "r²SCAN", "program": "our DFT code", "energy_above_hull_meV_per_atom": 35, "magnetic_order": "none"}, "notes_on_the_results": {"notes": ["As the Fermi level rises through the gap, the defect's charge seems to go from +1 to 0, then −1. (+1/0) lies 12.07 eV above the valence-band top and 1.56 eV below the conduction-band bottom. (0/−1) isn't settled, and came out 12.48 eV above the valence-band top and 1.14 eV below the conduction-band bottom.", "Counting from the valence-band top, the study from r²SCAN's energies, in HSE06's gap of 10.0 eV, has (+1/0) at 8.34 eV. That puts (+1/0) 1.68 eV below HSE06's conduction-band bottom. That study's energy at a charge of 0 isn't plain r²SCAN's, whose self-interaction tends to spread a carrier. The trapped electron's energy is taken from its orbital, as calculated in the same structure without that carrier. Not all of that study's levels are settled.", "At a charge of +1, it has 5 F at 1.69 to 2.00 Å. At a charge of 0, with one unpaired electron and 75% of the atoms' spin on two Ca and one Li, it has 4 F at 1.72 to 2.01 Å. At a charge of −1, it has 5 F at 1.80 to 2.14 Å, and one F atom has moved 1.1 Å towards it.", "With self-interaction taken out, the study in r²SCAN traps an electron 1.68 eV from the conduction-band bottom, at a charge of 0. Methods can differ by half an eV or more on such a carrier, even on one structure.", "At a charge of −1 the defect has more electrons than its kind usually holds. The extra electrons may be trapped on the host's atoms beside it, and no run shows whether they would be lower if trapped far away.", "No starting structure put a second electron into the first one's distortion, so a state with two may lie lower than any here, which would deepen its level or add one.", "The remaining notes are on the crystal's structure and ground state.", "The crystal lies 35 meV per atom above another structure of this formula, a measured one (COD 2300449) in space group Fm-3m."]}, "run_times": {"this_property": ["Our DFT code, r²SCAN DFPT permittivity and Born charges with their ground state (12 atoms, 60 k-points, further k-points of its own for the field's response): 5 s on 16 vCPUs (AMD EPYC).", "Our DFT code, RPA@r²SCAN dielectric matrix at one q-point with its ground state (12 atoms, 4 k-points, 1,322 empty bands, 150 eV screening cutoff): 22 s on 16 vCPUs (AMD EPYC).", "Our DFT code, DD-RSH-CAM single point (12 atoms, 32 k-points): 18 s on 16 vCPUs (AMD EPYC).", "Our DFT code, r²SCAN single point (12 atoms, 60 k-points): 6 s on 4 vCPUs (AMD EPYC).", "Our DFT code, HSE06 single point (12 atoms, 32 k-points): 14 s on 16 vCPUs (AMD EPYC).", "Our DFT code, r²SCAN single point with band energies (12 atoms, 160 k-points, bands at 4 k-points): 9 s on 4 vCPUs (AMD EPYC).", "Our DFT code, r²SCAN DFPT Γ-point phonons, permittivity and Born charges with their ground state (12 atoms, 60 k-points, further k-points of its own for the field's response): 15 s on 16 vCPUs (AMD EPYC).", "pydefect, finite-size charge corrections, 18 runs: 2 to 3 s each on 4 vCPUs, summing to 41 s.", "Its runs, timed or not, include those on the perfect crystal, and the semilocal search for the defect's structures."]}}